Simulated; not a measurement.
{"formula": "Pd3AgAu12", "space_group": "P4/mmm", "property": "Mössbauer parameters", "of": {"nucleus": "197Au"}, "method": {"name": "r²SCAN", "program": "dft", "known_error": "Those of linear gold(I) were 11 to 38% too small, and those of square-planar gold(III) up to 1.9 mm/s off, most of all where the measured one is near zero."}, "notes": ["Spin–orbit coupling is left out, which can move the gradients at and beside Au. In our tests it moved some heavy elements' by next to nothing, and Bi's in Bi₂Se₃ by over half."], "caution": "Some of these results are doubtful; see the notes after them.", "structure": {"cell": {"a": 4.088, "c": 16.253}, "sites": [["Pd", "1a", 0, 0, 0], ["Pd", "2g", 0, 0, 0.2483], ["Ag", "1b", 0, 0, 0.5], ["Au", "1c", 0.5, 0.5, 0], ["Au", "1d", 0.5, 0.5, 0.5], ["Au", "2h", 0.5, 0.5, 0.2481], ["Au", "4i", 0, 0.5, 0.124], ["Au", "4i", 0, 0.5, 0.3723]], "relaxed_in": "r²SCAN", "starting_structure": "a calculated one from the Alexandria database"}, "values": {"sites": {"Au1": {"isomer_shift_mm_per_s": null, "quadrupole_splitting_mm_per_s": 0.31, "Vzz_1e21_V_per_m2": 2.96, "asymmetry": 0, "Vzz_axis": "along c"}, "Au2": {"isomer_shift_mm_per_s": null, "quadrupole_splitting_mm_per_s": -0.35, "Vzz_1e21_V_per_m2": -3.32, "asymmetry": 0, "Vzz_axis": "along c"}, "Au3": {"isomer_shift_mm_per_s": null, "quadrupole_splitting_mm_per_s": 0.33, "Vzz_1e21_V_per_m2": 3.12, "asymmetry": 0, "Vzz_axis": "along c"}, "Au4": {"isomer_shift_mm_per_s": null, "quadrupole_splitting_mm_per_s": 0.35, "Vzz_1e21_V_per_m2": 3.26, "asymmetry": 0.04, "Vzz_axis": "at right angles to c"}, "Au5": {"isomer_shift_mm_per_s": null, "quadrupole_splitting_mm_per_s": -0.04}}}, "ground_state": {"method": "r²SCAN", "program": "dft", "energy_above_hull_meV_per_atom": 3, "magnetic_order": "none"}, "notes_on_the_results": {"notes": ["The parameters are for atoms at rest. Velocities are for the γ ray of 77.3 keV. The splitting has the sign of eQVzz, for the ground level's tabulated quadrupole moment Q of +547 mb (Stone, IAEA, INDC(NDS)-0833, 2021). A site's number counts its element's sites in the structure's order.", "At Au1 the isomer shift comes out as −0.38 mm/s.", "At Au2 the isomer shift comes out as −0.17 mm/s.", "At Au2, a coarser mesh of k-points changes the quadrupole splitting by 0.02 mm/s.", "At Au3 the isomer shift comes out as −0.38 mm/s.", "At Au4 the isomer shift comes out as −0.33 mm/s.", "At Au4, a coarser mesh of k-points changes the quadrupole splitting by 0.03 mm/s.", "At Au5 the isomer shift comes out as −0.26 mm/s.", "At Au5, a coarser mesh of k-points changes the quadrupole splitting by 0.02 mm/s.", "So its gradient, in 10²¹ V/m², isn't given as a value: Vzz = −0.34 at right angles to c and η = 0.71.", "By Löwdin's projections in the DFT code, Au2's d orbitals hold 9.79 electrons, and dxy + dx²−y² − (dxz + dyz)/2 − dz² is +0.01, with z along the axis of Vzz; Au3's d orbitals hold 9.76 electrons, and dxy + dx²−y² − (dxz + dyz)/2 − dz² is +0.01, with z along the axis of Vzz; Au4's d orbitals hold 9.76 electrons, and dxy + dx²−y² − (dxz + dyz)/2 − dz² is +0.01, with z along the axis of Vzz. These counts move charge from anions to cations, so they compare only between sites with like neighbours, and to about 0.03 electron. A positive imbalance makes Vzz more positive, but uneven p orbitals, which aren't counted, often outweigh it.", "The isomer shift is against a source in Pt, from the density at the nucleus by a straight line that is fitted to the measured shifts of 12 sites. It misses those by nearly a fifth of their range, so the shift isn't given as a value."]}, "run_times": {"this_property": ["r²SCAN single point with electric field gradients (16 atoms, 676 k-points): 73 s on 4 vCPUs (Intel Xeon).", "r²SCAN single point with electric field gradients on a coarser k-mesh as a check (16 atoms, 324 k-points): 42 s on 4 vCPUs (Intel Xeon).", "r²SCAN single point (16 atoms, 768 k-points): 23 s on 16 vCPUs (AMD EPYC).", "Together these used 14 vCPU-minutes."]}}